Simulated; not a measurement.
{"series": "the step X–H + H in a bond of the channel → bare X + H₂, in a cell of charge +1 (X is the site's own atom), at the dangling bonds in a stack of SiO₂ on Si(001)", "what_changes": "the site", "about": "These values are gathered from the members' own records, and the series may have further members that aren't given here. A pair of members is compared in the methods that have both. The methods disagree on it if two put it in opposite orders, each by more than any stated margin, and it's otherwise too close to tell if one is within that margin. Signs are counted likewise. A percentage is null where the mean size is within the margin. Agreement between methods doesn't show that they're right.", "quantities": [{"quantity": "the barrier from the start, in eV", "methods_and_checks": ["Plane-wave PAW DFT, with waves that fade out about a cutoff of 510 eV and end at 561, the one k-point (¼, ¼, ¼) and 0.01 eV of Gaussian smearing. A learned potential proposed each route, and r²SCAN and HSE06 each relaxed its ends and its elastic band, unless a member's note says otherwise. The other hybrids are single points on HSE06's path, and the other functionals on r²SCAN's. Each member has its own lowest route, so the partner atoms can differ, as well as what the series changes. A route has a start and an end. Each is this route's own local minimum, with the reactants or the products side by side, and their lowest form can lie well under it. A site alone was relaxed once from the clean stack's structure, with no search for lower forms. Against 10 measured activation energies of H₂'s reaction with dangling bonds and of the H's loss, with zero-point terms, HSE06 was 0.35 eV off on average (16% of their size). That missed our marks, but beat predicting no change between like cases. The others' mean misses were: HISS 0.36 eV (17%), r²SCAN 0.39 eV (18%). At the Si and Ge of a channel, its barriers counted from H₂ in the gas were on average 0.33 eV too low (21%), and its energies to free an H atom 0.48 eV too high (18%). Some of the measured barriers count from H₂ dissolved in the oxide, which could move that first error by 0.1 eV (6%) either way. Those are all in Si, SiGe, SiC or SiO₂, and no other material's, passivant's or step's energy was checked. For SiO₂ on Si(001), the HSE06 barrier for holes from Si into amorphous SiO₂, as a mean over its interfaces, is 0.74 eV (17%) under the median of 4 laboratories' measurements. For SiO₂ on Si(001), the HSE06 barrier for electrons from the valence edge of Si into amorphous SiO₂, as a mean over its interfaces, is 0.49 eV (12%) under the median of 2 laboratories' measurements."], "members": [{"member": "a dangling bond on Si, backed by three Si (a centre of the Pb family), at H132, 0.9 Å into the Si from interface 1, Si(001) under SiO₂", "note": "In HSE06 and r²SCAN the end's H₂ is stretched, so it is bound to the site and not free. In HSE06 and r²SCAN an atom over 5 Å away moves by over 0.4 Å between the ends, so the energies may include a change in the stack itself.", "HSE06": 1.29, "HISS": 1.56, "r²SCAN": 1.13}, {"member": "a dangling bond on Si, backed by three Si, at H137, 0.7 Å into the Si from interface 2, Si(001) under SiO₂", "note": "In HSE06 the program warned that an end may lie above its minimum, which would make the barrier from it too low. In r²SCAN another route's start, with the reactants placed otherwise, lies 0.24 eV under this one's, so the barrier from there is that much higher.", "HSE06": 0.68, "HISS": 0.81, "r²SCAN": 0.64}, {"member": "a dangling bond on Si, backed by two Si and one O, at H133, 1.2 Å into the Si from interface 1, Si(001) under SiO₂", "note": "In r²SCAN another route's start, with the reactants placed otherwise, lies 0.17 eV under this one's, so the barrier from there is that much higher.", "HSE06": 1.14, "HISS": 1.31, "r²SCAN": 1.11}], "agreement": {"margin": 0.05, "all methods": {"on_each_member's_sign": {"agree": 3, "disagree": 0}, "on_each_pair's_order": {"agree": 2, "disagree": 0, "too_close_to_tell": 1}}, "HISS against HSE06": {"on_each_member's_sign": {"agree": 3, "disagree": 0}, "on_each_pair's_order": {"agree": 3, "disagree": 0}, "mean_difference": 0.19, "mean_absolute_difference_as_percent_of_the_mean_size": 18.3, "mean_absolute_difference_in_changes_between_members_as_percent_of_their_mean_size": 23.0}, "r²SCAN against HSE06": {"on_each_member's_sign": {"agree": 3, "disagree": 0}, "on_each_pair's_order": {"agree": 2, "disagree": 0, "too_close_to_tell": 1}, "mean_difference": -0.0767, "mean_absolute_difference_as_percent_of_the_mean_size": 7.4, "mean_absolute_difference_in_changes_between_members_as_percent_of_their_mean_size": 21.3}}}, {"quantity": "the reverse barrier, in eV", "methods_and_checks": ["Plane-wave PAW DFT, with waves that fade out about a cutoff of 510 eV and end at 561, the one k-point (¼, ¼, ¼) and 0.01 eV of Gaussian smearing. A learned potential proposed each route, and r²SCAN and HSE06 each relaxed its ends and its elastic band, unless a member's note says otherwise. The other hybrids are single points on HSE06's path, and the other functionals on r²SCAN's. Each member has its own lowest route, so the partner atoms can differ, as well as what the series changes. A route has a start and an end. Each is this route's own local minimum, with the reactants or the products side by side, and their lowest form can lie well under it. A site alone was relaxed once from the clean stack's structure, with no search for lower forms. Against 10 measured activation energies of H₂'s reaction with dangling bonds and of the H's loss, with zero-point terms, HSE06 was 0.35 eV off on average (16% of their size). That missed our marks, but beat predicting no change between like cases. The others' mean misses were: HISS 0.36 eV (17%), r²SCAN 0.39 eV (18%). At the Si and Ge of a channel, its barriers counted from H₂ in the gas were on average 0.33 eV too low (21%), and its energies to free an H atom 0.48 eV too high (18%). Some of the measured barriers count from H₂ dissolved in the oxide, which could move that first error by 0.1 eV (6%) either way. Those are all in Si, SiGe, SiC or SiO₂, and no other material's, passivant's or step's energy was checked. For SiO₂ on Si(001), the HSE06 barrier for holes from Si into amorphous SiO₂, as a mean over its interfaces, is 0.74 eV (17%) under the median of 4 laboratories' measurements. For SiO₂ on Si(001), the HSE06 barrier for electrons from the valence edge of Si into amorphous SiO₂, as a mean over its interfaces, is 0.49 eV (12%) under the median of 2 laboratories' measurements."], "members": [{"member": "a dangling bond on Si, backed by three Si (a centre of the Pb family), at H132, 0.9 Å into the Si from interface 1, Si(001) under SiO₂", "note": "In HSE06 and r²SCAN the end's H₂ is stretched, so it is bound to the site and not free. In HSE06 and r²SCAN an atom over 5 Å away moves by over 0.4 Å between the ends, so the energies may include a change in the stack itself.", "HSE06": 0.45, "HISS": 0.6, "r²SCAN": 0.27}, {"member": "a dangling bond on Si, backed by three Si, at H137, 0.7 Å into the Si from interface 2, Si(001) under SiO₂", "note": "In HSE06 the program warned that an end may lie above its minimum, which would make the barrier from it too low. In r²SCAN another route's start, with the reactants placed otherwise, lies 0.24 eV under this one's, so the barrier from there is that much higher.", "HSE06": 0.32, "HISS": 0.33, "r²SCAN": 0.38}, {"member": "a dangling bond on Si, backed by two Si and one O, at H133, 1.2 Å into the Si from interface 1, Si(001) under SiO₂", "note": "In r²SCAN another route's start, with the reactants placed otherwise, lies 0.17 eV under this one's, so the barrier from there is that much higher.", "HSE06": 0.76, "HISS": 0.83, "r²SCAN": 0.71}], "agreement": {"margin": 0.05, "all methods": {"on_each_member's_sign": {"agree": 3, "disagree": 0}, "on_each_pair's_order": {"agree": 2, "disagree": 1}}, "HISS against HSE06": {"on_each_member's_sign": {"agree": 3, "disagree": 0}, "on_each_pair's_order": {"agree": 3, "disagree": 0}, "mean_difference": 0.0767, "mean_absolute_difference_as_percent_of_the_mean_size": 15.0, "mean_absolute_difference_in_changes_between_members_as_percent_of_their_mean_size": 31.8}, "r²SCAN against HSE06": {"on_each_member's_sign": {"agree": 3, "disagree": 0}, "on_each_pair's_order": {"agree": 2, "disagree": 1}, "mean_difference": -0.0567, "mean_absolute_difference_as_percent_of_the_mean_size": 19.0, "mean_absolute_difference_in_changes_between_members_as_percent_of_their_mean_size": 54.5}}}, {"quantity": "the reaction energy, in eV", "methods_and_checks": ["Plane-wave PAW DFT, with waves that fade out about a cutoff of 510 eV and end at 561, the one k-point (¼, ¼, ¼) and 0.01 eV of Gaussian smearing. A learned potential proposed each route, and r²SCAN and HSE06 each relaxed its ends and its elastic band, unless a member's note says otherwise. The other hybrids are single points on HSE06's path, and the other functionals on r²SCAN's. Each member has its own lowest route, so the partner atoms can differ, as well as what the series changes. A route has a start and an end. Each is this route's own local minimum, with the reactants or the products side by side, and their lowest form can lie well under it. A site alone was relaxed once from the clean stack's structure, with no search for lower forms. Against 10 measured activation energies of H₂'s reaction with dangling bonds and of the H's loss, with zero-point terms, HSE06 was 0.35 eV off on average (16% of their size). That missed our marks, but beat predicting no change between like cases. The others' mean misses were: HISS 0.36 eV (17%), r²SCAN 0.39 eV (18%). At the Si and Ge of a channel, its barriers counted from H₂ in the gas were on average 0.33 eV too low (21%), and its energies to free an H atom 0.48 eV too high (18%). Some of the measured barriers count from H₂ dissolved in the oxide, which could move that first error by 0.1 eV (6%) either way. Those are all in Si, SiGe, SiC or SiO₂, and no other material's, passivant's or step's energy was checked. For SiO₂ on Si(001), the HSE06 barrier for holes from Si into amorphous SiO₂, as a mean over its interfaces, is 0.74 eV (17%) under the median of 4 laboratories' measurements. For SiO₂ on Si(001), the HSE06 barrier for electrons from the valence edge of Si into amorphous SiO₂, as a mean over its interfaces, is 0.49 eV (12%) under the median of 2 laboratories' measurements."], "members": [{"member": "a dangling bond on Si, backed by three Si (a centre of the Pb family), at H132, 0.9 Å into the Si from interface 1, Si(001) under SiO₂", "note": "In HSE06 and r²SCAN the end's H₂ is stretched, so it is bound to the site and not free. In HSE06 and r²SCAN an atom over 5 Å away moves by over 0.4 Å between the ends, so the energies may include a change in the stack itself.", "HSE06": 0.84, "HISS": 0.96, "r²SCAN": 0.86}, {"member": "a dangling bond on Si, backed by three Si, at H137, 0.7 Å into the Si from interface 2, Si(001) under SiO₂", "note": "In HSE06 the program warned that an end may lie above its minimum, which would make the barrier from it too low. In r²SCAN another route's start, with the reactants placed otherwise, lies 0.24 eV under this one's, so the barrier from there is that much higher.", "HSE06": 0.36, "HISS": 0.47, "r²SCAN": 0.27}, {"member": "a dangling bond on Si, backed by two Si and one O, at H133, 1.2 Å into the Si from interface 1, Si(001) under SiO₂", "note": "In r²SCAN another route's start, with the reactants placed otherwise, lies 0.17 eV under this one's, so the barrier from there is that much higher.", "HSE06": 0.38, "HISS": 0.48, "r²SCAN": 0.39}], "agreement": {"margin": 0.05, "all methods": {"on_each_member's_sign": {"agree": 3, "disagree": 0}, "on_each_pair's_order": {"agree": 2, "disagree": 0, "too_close_to_tell": 1}}, "HISS against HSE06": {"on_each_member's_sign": {"agree": 3, "disagree": 0}, "on_each_pair's_order": {"agree": 2, "disagree": 0, "too_close_to_tell": 1}, "mean_difference": 0.11, "mean_absolute_difference_as_percent_of_the_mean_size": 20.9, "mean_absolute_difference_in_changes_between_members_as_percent_of_their_mean_size": 4.2}, "r²SCAN against HSE06": {"on_each_member's_sign": {"agree": 3, "disagree": 0}, "on_each_pair's_order": {"agree": 2, "disagree": 0, "too_close_to_tell": 1}, "mean_difference": -0.02, "mean_absolute_difference_as_percent_of_the_mean_size": 7.6, "mean_absolute_difference_in_changes_between_members_as_percent_of_their_mean_size": 22.9}}}]}